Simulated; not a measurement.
{"formula": "RuAsTe", "space_group": "P2_1/c", "property": "point defect", "of": {"defect": "Br on Te's site"}, "method": {"name": "DD-RSH-CAM supercell at one k-point, with the atoms held where r²SCAN left them after a search in PBEsol, and corrected for its size", "program": "VASP 6.6.1, with our DFT code for the band gap and the permittivities, our DFT code for the step to the valence-band top, and pydefect 0.10.1 for the correction", "known_error": "Seventeen donors' levels were 0.19 eV from measured ones on average, but the six deeper than 0.1 eV were 0.4 off and the worst 1.7. Any check of this hybrid's levels against measurement, here or in the notes, used r²SCAN's step from the supercell's highest filled level to the valence-band top. None was repeated with the hybrid's own step, which is used here. That step is calculated in our DFT code, and is taken to be the same in VASP."}, "notes": ["Charges from +1 to −1 were calculated, in a supercell of 48 atoms whose images lie 9.5 Å apart. There, at one mean-value k-point, away from Γ, VASP relaxed ten defect structures with PBEsol, and then, with r²SCAN, the best at each charge that the defect held. A relaxation stops, often at its first step in the second functional, once it is predicted to gain under 4 meV more in the first or 8 meV in the second, and that gain is counted. One that runs out of steps may have up to 50 meV left. The size correction (after Kumagai and Oba) uses a static permittivity of 23 to 28 by axis.", "Only the nearest neighbours are listed, so longer bonds may be left out."], "caution": "Some of these results are doubtful; see the notes after them.", "structure": {"cell": {"a": 6.396, "b": 6.327, "c": 6.439, "beta": 113.39}, "sites": [["Ru", "4e", 0.215, 0.009, 0.2056], ["As", "4e", 0.1462, 0.1436, 0.8309], ["Te", "4e", 0.344, 0.6247, 0.134]], "relaxed_in": "r²SCAN", "starting_structure": "a calculated one from the Materials Project"}, "values": {"host_band_gap_eV": 1.56, "stable_charges": [1, 0], "further_charges_may_be_stable": true, "transition_levels": [{"charges": "+1/0", "above_valence_band_eV": null, "below_conduction_band_eV": null}]}, "ground_state": {"method": "r²SCAN", "program": "our DFT code", "energy_above_hull_meV_per_atom": 0, "magnetic_order": "none"}, "notes_on_the_results": {"notes": ["VASP then ran DD-RSH-CAM on three of the defect's structures and on the perfect cell, with the atoms held. Those are the states that were stable in r²SCAN or might become so, and the hybrid hasn't tested any other charge. The valence-band top is the perfect cell's highest level, moved by DD-RSH-CAM's own step from its k-point to the true top, and the gap of 1.6 eV is DD-RSH-CAM's by our DFT code. These values leave out spin–orbit coupling, which narrows the ground state's gap by 0.04 eV. The step from the perfect cell's highest filled level to the valence-band top is 0.16 eV, by two DD-RSH-CAM runs in our DFT code on r²SCAN's structures: the perfect supercell at its one k-point, and the crystal's own cell on a k-mesh. Having only one k-point shifts that level, usually downwards through the exact exchange, and counting the step from it cancels that error. DD-RSH-CAM's share of exact exchange falls from 100% at short range to 6% at long range, which is the inverse of the crystal's electronic permittivity, and is half way between at 0.3 Å. Where a band edge is made of d levels whose shell isn't full, DD-RSH-CAM's gap can be far too wide: by 1 to 3 eV in the monoxides from MnO to NiO (Liu et al., 2020, J. Phys.: Condens. Matter 32, 015502). In our tests it is 0.7 eV too wide in TiO₂, whose shell is empty, and in LiCoO₂, whose cobalt has no moment, it is 6.5 eV where HSE06 gives 4.2.", "A carrier is widely spread in the hybrid. In so small a cell its exchange with itself and the size correction then make its level too deep, so that isn't settled.", "A charge of −1 isn't counted, since its last carriers are probably the band's own, which only so small a cell holds near the defect.", "As the Fermi level rises through the gap, the defect's charge seems to go from +1 to 0, then −1. (+1/0) isn't settled, and came out 1.25 eV above the valence-band top and 0.31 eV below the conduction-band bottom. (0/−1) isn't settled, and came out 1.42 eV above the valence-band top and 0.14 eV below the conduction-band bottom.", "Counting from the valence-band top, the study from r²SCAN's energies, in HSE06's gap of 1.6 eV, has (+1/0) at 1.55 eV. That puts (+1/0) 0.09 eV below HSE06's conduction-band bottom.", "At a charge of +1, it has 3 Ru at 2.67 Å and 1 As at 2.93 Å, where Te had 3 Ru at 2.67 to 2.69 Å and 1 As at 2.71 Å. At a charge of 0, with one unpaired electron and 40% of the atoms' spin on two Ru, it has 3 Ru at 2.65 to 2.72 Å and 1 As at 2.90 Å, where Te had 3 Ru at 2.67 to 2.69 Å and 1 As at 2.71 Å. At a charge of −1, it has 3 Ru at 2.64 to 2.78 Å and 1 As at 2.86 Å, where Te had 3 Ru at 2.67 to 2.69 Å and 1 As at 2.71 Å.", "At a charge of 0 and −1 a carrier has a wide orbital, which in so small a cell gains up to 0.11 eV too much by exchange with itself, so it may be bound that much less.", "This method has missed carriers that trap themselves on low-spin Co in its oxides, so it may miss one on Ru here, and a level near a band edge may in truth be deeper. At a charge of −1 the extra electrons spread widely from each of the search's usual starting structures that settled in PBEsol, whose conduction band lies too low. So four distorted starting structures were relaxed again at a k-point where that band lies 0.30 eV higher. None gave a settled structure with those electrons localised in the gap. A DX centre isn't ruled out.", "The remaining notes are on the crystal's structure and ground state.", "Without spin–orbit coupling, a narrow gap in r²SCAN of a compound of Sb, Te, Hg or Tl can be too wide as well as too narrow."]}, "run_times": {"this_property": ["Our DFT code, r²SCAN DFPT permittivity and Born charges with their ground state (12 atoms, 96 k-points, further k-points of its own for the field's response): 57 s on 16 vCPUs (AMD EPYC).", "Our DFT code, RPA@r²SCAN dielectric matrix at one q-point with its ground state (12 atoms, 4 k-points, 998 empty bands, 150 eV screening cutoff): 47 s on 16 vCPUs (Intel Xeon).", "Our DFT code, DD-RSH-CAM single point (12 atoms, 72 k-points): 2.7 min on 16 vCPUs (Intel Xeon).", "Our DFT code, DD-RSH-CAM's screened stand-in single point with band energies (12 atoms, 72 k-points, bands at 6 k-points): 5.0 min on 16 vCPUs (Intel Xeon).", "Our DFT code, r²SCAN single point (12 atoms, 40 k-points): 11 s on 4 vCPUs (Intel Xeon 6975P-C).", "Our DFT code, HSE06 single point with band energies (12 atoms, 72 k-points, bands at 6 k-points): 6.1 min on 16 vCPUs (Intel Xeon).", "Our DFT code, r²SCAN single point with band energies (12 atoms, 80 k-points, bands at 4 k-points): 11 s on 4 vCPUs (Intel Xeon).", "Our DFT code, r²SCAN DFPT Γ-point phonons, permittivity and Born charges with their ground state (12 atoms, 96 k-points, further k-points of its own for the field's response): 6 s on one H100 GPU.", "pydefect, finite-size charge corrections, 12 runs: 2 to 3 s each on 4 vCPUs, summing to 29 s.", "Our DFT code, DD-RSH-CAM single point of the perfect supercell for the step to the valence-band top (48 atoms, 1 k-point): 31 s on 16 vCPUs (Intel Xeon).", "Our DFT code, DD-RSH-CAM single point with band edges for the step to the valence-band top (12 atoms, 100 k-points): 34 s on 16 vCPUs (Intel Xeon).", "Its runs, timed or not, include those on the perfect crystal, and the semilocal search for the defect's structures."]}}